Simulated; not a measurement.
{"material": "amorphous Ga₀.₆Lu₀.₄O₁.₅ on 4H-SiC", "family": "amorphous insulators on GaN and silicon carbide", "design": {"channel": "4H-SiC", "host": "Ga", "guest": "Lu", "share": 0.4, "nitrogen": 0}, "what": "one periodic stack of amorphous Ga₀.₆Lu₀.₄O₁.₅ and 4H-SiC(0001), with two interfaces", "formula": "Ga25Lu17C120H24O75Si120", "method": "Quenched from the melt with the learned potential PET-MAD, and partly relaxed in r²SCAN with the channel's inner planes held. The barriers use this stack's line-up, HSE06 edges for the channel, and dielectric-dependent PBE0 edges for the vibrating glass. The channel is two mirrored halves, whose backs are capped with hydrogen and face each other across a gap.", "check_against_measurements": {"summary": "Barriers for holes were compared with 18 photoemission values from three groups, mostly of simple oxides on GaN. A change of insulator within one group's values was 0.63 eV off, against 1.03 eV for predicting no change, but among the metal oxides alone it was hardly better than predicting no change. Barriers for electrons failed the same check (1.6 eV off, no better than no change), and oxynitrides, the interface's own dipole and the other properties are unchecked.", "properties": {"barrier for holes": {"bar": "missed, with an error in a change of 0.63 eV, where 0.5 was allowed and predicting no change gives 1.03", "least_change_taken_as_resolved": "0.65 eV"}}, "failed": {"barrier for electrons": "an error in a change of 1.63 eV, against a bar of 0.50 and 1.60 for predicting no change"}}, "known_limit": "Against 12 measured cases on GaN and SiC, ten of this method's conduction edges were within about 0.8 eV, as often high as low. MgO's was about 3 eV too low, and that of an oxide of Al and Ti 1.5 eV too high. So a change in the barrier for electrons between insulators was no better than predicting none.", "caveats": ["By our own rule, a cell is partly crystallised if its cations' strongest Bragg peak is over half a perfect crystal's. Glassy ones have 0.15 to 0.4 of it, and some lie between.", "The hybrid's gaps of these glasses can miss those of real films by about 2 eV either way. Silica's is 9.9 eV against a measured 8.9 (Afanas'ev and Stesmans, 2000), and MgO's barriers on GaN are 2.3 eV for holes and 0.1 for electrons, against a measured 1.2 and 2.8 (Supardan and colleagues, 2019)."], "quench_ps": 13.8, "partly_crystallised": false, "strongest_bragg_peak_of_the_cations": 0.319, "barriers_ev": {"electrons": 0.062, "holes": 1.897}, "r2scan_gap_at_one_k_point_ev": 2.244, "largest_force_left_ev_angstrom": 0.026, "structure_from_learned_potential": {"lattice_angstrom": [[9.228, 5.328, 0.0], [-9.228, 5.328, 0.0], [0.0, 0.0, 44.12]], "sites_fractional": [["Si", 0.0014, 0.5033, 0.6222], ["Si", 0.1733, 0.8336, 0.6211], ["Si", 0.0015, 0.9992, 0.6216], ["Si", 0.1637, 0.334, 0.623], ["Si", 0.337, 0.6678, 0.6213], ["Si", 0.3343, 0.1662, 0.6232], ["Si", 0.5003, 0.4986, 0.6226], ["Si", 0.6692, 0.8374, 0.6209], ["Si", 0.5013, 0.0006, 0.6203], ["Si", 0.6719, 0.3344, 0.6212], ["Si", 0.8356, 0.6662, 0.6201], ["Si", 0.8324, 0.1677, 0.6198], ["C", 0.1697, 0.6666, 0.6071], ["C", 0.3351, 0.002, 0.6073], ["C", 0.1684, 0.1682, 0.6085], ["C", 0.3342, 0.4991, 0.6081], ["C", 0.502, 0.8342, 0.6066], ["C", 0.501, 0.333, 0.6083], ["C", 0.6667, 0.6675, 0.608], ["C", 0.8358, 0.0012, 0.6069], ["C", 0.6662, 0.1661, 0.6061], ["C", 0.8359, 0.5011, 0.6063], ["C", 0.0044, 0.8336, 0.6073], ["C", 0.9997, 0.3354, 0.6074], ["Si", 0.1669, 0.6664, 0.5642], ["Si", 0.3335, 0.0007, 0.5642], ["Si", 0.1672, 0.1672, 0.5649], ["Si", 0.3334, 0.4996, 0.5647], ["Si", 0.5003, 0.8333, 0.5639], ["Si", 0.4997, 0.3331, 0.5648], ["Si", 0.6661, 0.6665, 0.5644], ["Si", 0.8338, 0.0001, 0.564], ["Si", 0.6663, 0.1665, 0.5637], ["Si", 0.834, 0.5, 0.5639], ["Si", 0.0011, 0.8334, 0.5642], ["Si", 0.0001, 0.334, 0.5644], ["C", 0.1667, 0.5, 0.5499], ["C", 0.3333, 0.8333, 0.5499], ["C", 0.1667, 1.0, 0.5499], ["C", 0.3333, 0.3333, 0.5499], ["C", 0.5, 0.6667, 0.5499], ["C", 0.5, 0.1667, 0.5499], ["C", 0.6667, 0.5, 0.5499], ["C", 0.8333, 0.8333, 0.5499], ["C", 0.6667, 1.0, 0.5499], ["C", 0.8333, 0.3333, 0.5499], ["C", 0.0, 0.6667, 0.5499], ["C", 0.0, 0.1667, 0.5499], ["Si", 0.1667, 0.5, 0.507], ["Si", 0.3333, 0.8333, 0.507], ["Si", 0.1667, 1.0, 0.507], ["Si", 0.3333, 0.3333, 0.507], ["Si", 0.5, 0.6667, 0.507], ["Si", 0.5, 0.1667, 0.507], ["Si", 0.6667, 0.5, 0.507], ["Si", 0.8333, 0.8333, 0.507], ["Si", 0.6667, 1.0, 0.507], ["Si", 0.8333, 0.3333, 0.507], ["Si", 0.0, 0.6667, 0.507], ["Si", 0.0, 0.1667, 0.507], ["C", 0.1667, 0.6667, 0.4927], ["C", 0.3333, 0.0, 0.4927], ["C", 0.1667, 0.1667, 0.4927], ["C", 0.3333, 0.5, 0.4927], ["C", 0.5, 0.8333, 0.4927], ["C", 0.5, 0.3333, 0.4927], ["C", 0.6667, 0.6667, 0.4927], ["C", 0.8333, 0.0, 0.4927], ["C", 0.6667, 0.1667, 0.4927], ["C", 0.8333, 0.5, 0.4927], ["C", 0.0, 0.8333, 0.4927], ["C", 0.0, 0.3333, 0.4927], ["Si", 0.1667, 0.6667, 0.4499], ["Si", 0.3333, 0.0, 0.4499], ["Si", 0.1667, 0.1667, 0.4499], ["Si", 0.3333, 0.5, 0.4499], ["Si", 0.5, 0.8333, 0.4499], ["Si", 0.5, 0.3333, 0.4499], ["Si", 0.6667, 0.6667, 0.4499], ["Si", 0.8333, 0.0, 0.4499], ["Si", 0.6667, 0.1667, 0.4499], ["Si", 0.8333, 0.5, 0.4499], ["Si", 0.0, 0.8333, 0.4499], ["Si", 0.0, 0.3333, 0.4499], ["C", 1.0, 0.5, 0.4358], ["C", 0.1667, 0.8333, 0.4358], ["C", 0.0, 0.0, 0.4358], ["C", 0.1667, 0.3333, 0.4358], ["C", 0.3333, 0.6667, 0.4358], ["C", 0.3333, 0.1667, 0.4358], ["C", 0.5, 0.5, 0.4358], ["C", 0.6667, 0.8333, 0.4358], ["C", 0.5, 1.0, 0.4358], ["C", 0.6667, 0.3333, 0.4358], ["C", 0.8333, 0.6667, 0.4358], ["C", 0.8333, 0.1667, 0.4358], ["Si", 1.0, 0.5, 0.3929], ["Si", 0.1667, 0.8333, 0.3929], ["Si", 0.0, 0.0, 0.3929], ["Si", 0.1667, 0.3333, 0.3929], ["Si", 0.3333, 0.6667, 0.3929], ["Si", 0.3333, 0.1667, 0.3929], ["Si", 0.5, 0.5, 0.3929], ["Si", 0.6667, 0.8333, 0.3929], ["Si", 0.5, 1.0, 0.3929], ["Si", 0.6667, 0.3333, 0.3929], ["Si", 0.8333, 0.6667, 0.3929], ["Si", 0.8333, 0.1667, 0.3929], ["C", 0.1667, 0.6667, 0.3786], ["C", 0.3333, 0.0, 0.3786], ["C", 0.1667, 0.1667, 0.3786], ["C", 0.3333, 0.5, 0.3786], ["C", 0.5, 0.8333, 0.3786], ["C", 0.5, 0.3333, 0.3786], ["C", 0.6667, 0.6667, 0.3786], ["C", 0.8333, 0.0, 0.3786], ["C", 0.6667, 0.1667, 0.3786], ["C", 0.8333, 0.5, 0.3786], ["C", 0.0, 0.8333, 0.3786], ["C", 0.0, 0.3333, 0.3786], ["H", 0.1667, 0.6667, 0.3543], ["H", 0.3333, 0.0, 0.3543], ["H", 0.1667, 0.1667, 0.3543], ["H", 0.3333, 0.5, 0.3543], ["H", 0.5, 0.8333, 0.3543], ["H", 0.5, 0.3333, 0.3543], ["H", 0.6667, 0.6667, 0.3543], ["H", 0.8333, 0.0, 0.3543], ["H", 0.6667, 0.1667, 0.3543], ["H", 0.8333, 0.5, 0.3543], ["H", 0.0, 0.8333, 0.3543], ["H", 0.0, 0.3333, 0.3543], ["Si", 0.0, 0.5014, 0.0007], ["Si", 0.1672, 0.8375, 0.9995], ["Si", 0.9971, 0.9984, 0.9986], ["Si", 0.1676, 0.3356, 0.0014], ["Si", 0.3359, 0.6707, 0.001], ["Si", 0.3326, 0.1676, 0.0005], ["Si", 0.4999, 0.501, 0.0018], ["Si", 0.6676, 0.8337, 0.9998], ["Si", 0.4976, 0.9986, 0.9992], ["Si", 0.6669, 0.3368, 0.9992], ["Si", 0.8356, 0.6685, 0.0017], ["Si", 0.8311, 0.1651, 0.9986], ["C", 0.168, 0.67, 0.014], ["C", 0.3341, 0.0019, 0.0138], ["C", 0.1657, 0.1672, 0.0136], ["C", 0.3335, 0.5028, 0.0149], ["C", 0.5013, 0.8356, 0.0141], ["C", 0.4996, 0.3332, 0.0145], ["C", 0.6673, 0.6678, 0.0148], ["C", 0.8328, 0.0004, 0.0139], ["C", 0.6645, 0.1674, 0.0126], ["C", 0.8332, 0.4997, 0.0146], ["C", 0.0016, 0.8355, 0.0144], ["C", 0.9989, 0.3328, 0.0139], ["Si", 0.1668, 0.6675, 0.0571], ["Si", 0.3337, 0.0004, 0.057], ["Si", 0.1662, 0.1665, 0.057], ["Si", 0.3333, 0.5006, 0.0576], ["Si", 0.5004, 0.834, 0.0571], ["Si", 0.5001, 0.333, 0.0573], ["Si", 0.667, 0.6673, 0.0574], ["Si", 0.8334, 0.0001, 0.0567], ["Si", 0.6662, 0.1667, 0.0564], ["Si", 0.8331, 0.4996, 0.0573], ["Si", 0.0004, 0.8339, 0.0571], ["Si", 0.9995, 0.3327, 0.057], ["C", 0.1667, 0.5, 0.0712], ["C", 0.3333, 0.8333, 0.0712], ["C", 0.1667, 1.0, 0.0712], ["C", 0.3333, 0.3333, 0.0712], ["C", 0.5, 0.6667, 0.0712], ["C", 0.5, 0.1667, 0.0712], ["C", 0.6667, 0.5, 0.0712], ["C", 0.8333, 0.8333, 0.0712], ["C", 0.6667, 1.0, 0.0712], ["C", 0.8333, 0.3333, 0.0712], ["C", 0.0, 0.6667, 0.0712], ["C", 0.0, 0.1667, 0.0712], ["Si", 0.1667, 0.5, 0.1141], ["Si", 0.3333, 0.8333, 0.1141], ["Si", 0.1667, 1.0, 0.1141], ["Si", 0.3333, 0.3333, 0.1141], ["Si", 0.5, 0.6667, 0.1141], ["Si", 0.5, 0.1667, 0.1141], ["Si", 0.6667, 0.5, 0.1141], ["Si", 0.8333, 0.8333, 0.1141], ["Si", 0.6667, 1.0, 0.1141], ["Si", 0.8333, 0.3333, 0.1141], ["Si", 0.0, 0.6667, 0.1141], ["Si", 0.0, 0.1667, 0.1141], ["C", 0.1667, 0.6667, 0.1284], ["C", 0.3333, 0.0, 0.1284], ["C", 0.1667, 0.1667, 0.1284], ["C", 0.3333, 0.5, 0.1284], ["C", 0.5, 0.8333, 0.1284], ["C", 0.5, 0.3333, 0.1284], ["C", 0.6667, 0.6667, 0.1284], ["C", 0.8333, 0.0, 0.1284], ["C", 0.6667, 0.1667, 0.1284], ["C", 0.8333, 0.5, 0.1284], ["C", 0.0, 0.8333, 0.1284], ["C", 0.0, 0.3333, 0.1284], ["Si", 0.1667, 0.6667, 0.1712], ["Si", 0.3333, 0.0, 0.1712], ["Si", 0.1667, 0.1667, 0.1712], ["Si", 0.3333, 0.5, 0.1712], ["Si", 0.5, 0.8333, 0.1712], ["Si", 0.5, 0.3333, 0.1712], ["Si", 0.6667, 0.6667, 0.1712], ["Si", 0.8333, 0.0, 0.1712], ["Si", 0.6667, 0.1667, 0.1712], ["Si", 0.8333, 0.5, 0.1712], ["Si", 0.0, 0.8333, 0.1712], ["Si", 0.0, 0.3333, 0.1712], ["C", 1.0, 0.5, 0.1854], ["C", 0.1667, 0.8333, 0.1854], ["C", 0.0, 0.0, 0.1854], ["C", 0.1667, 0.3333, 0.1854], ["C", 0.3333, 0.6667, 0.1854], ["C", 0.3333, 0.1667, 0.1854], ["C", 0.5, 0.5, 0.1854], ["C", 0.6667, 0.8333, 0.1854], ["C", 0.5, 1.0, 0.1854], ["C", 0.6667, 0.3333, 0.1854], ["C", 0.8333, 0.6667, 0.1854], ["C", 0.8333, 0.1667, 0.1854], ["Si", 1.0, 0.5, 0.2283], ["Si", 0.1667, 0.8333, 0.2283], ["Si", 0.0, 0.0, 0.2283], ["Si", 0.1667, 0.3333, 0.2283], ["Si", 0.3333, 0.6667, 0.2283], ["Si", 0.3333, 0.1667, 0.2283], ["Si", 0.5, 0.5, 0.2283], ["Si", 0.6667, 0.8333, 0.2283], ["Si", 0.5, 1.0, 0.2283], ["Si", 0.6667, 0.3333, 0.2283], ["Si", 0.8333, 0.6667, 0.2283], ["Si", 0.8333, 0.1667, 0.2283], ["C", 0.1667, 0.6667, 0.2426], ["C", 0.3333, 0.0, 0.2426], ["C", 0.1667, 0.1667, 0.2426], ["C", 0.3333, 0.5, 0.2426], ["C", 0.5, 0.8333, 0.2426], ["C", 0.5, 0.3333, 0.2426], ["C", 0.6667, 0.6667, 0.2426], ["C", 0.8333, 0.0, 0.2426], ["C", 0.6667, 0.1667, 0.2426], ["C", 0.8333, 0.5, 0.2426], ["C", 0.0, 0.8333, 0.2426], ["C", 0.0, 0.3333, 0.2426], ["H", 0.1667, 0.6667, 0.2668], ["H", 0.3333, 0.0, 0.2668], ["H", 0.1667, 0.1667, 0.2668], ["H", 0.3333, 0.5, 0.2668], ["H", 0.5, 0.8333, 0.2668], ["H", 0.5, 0.3333, 0.2668], ["H", 0.6667, 0.6667, 0.2668], ["H", 0.8333, 0.0, 0.2668], ["H", 0.6667, 0.1667, 0.2668], ["H", 0.8333, 0.5, 0.2668], ["H", 0.0, 0.8333, 0.2668], ["H", 0.0, 0.3333, 0.2668], ["Lu", 0.2941, 0.4663, 0.8167], ["O", 0.5004, 0.9908, 0.6579], ["O", 0.2246, 0.8882, 0.9047], ["Ga", 0.5141, 0.502, 0.7469], ["O", 0.9722, 0.4557, 0.8465], ["Lu", 0.8552, 0.8329, 0.7611], ["O", 0.9201, 0.3468, 0.7682], ["O", 0.5637, 0.2634, 0.8318], ["Ga", 0.1558, 0.1806, 0.8716], ["O", 0.988, 0.0702, 0.8512], ["O", 0.4967, 0.4924, 0.9649], ["O", 0.2849, 0.1184, 0.8613], ["Ga", 0.6071, 0.1241, 0.8213], ["O", 0.8217, 0.16, 0.962], ["Ga", 0.4494, 0.1516, 0.759], ["O", 0.0099, 0.506, 0.9638], ["Ga", 0.9372, 0.082, 0.8102], ["O", 0.3148, 0.8035, 0.7679], ["Ga", 0.8094, 0.555, 0.8831], ["O", 0.9827, 0.5451, 0.7217], ["Lu", 0.7577, 0.1141, 0.7545], ["O", 0.1118, 0.3636, 0.7214], ["O", 0.47, 0.1483, 0.9116], ["O", 0.5015, 0.4976, 0.6607], ["O", 0.1915, 0.8321, 0.6589], ["O", 0.3394, 0.6726, 0.9625], ["O", 0.6305, 0.8639, 0.7682], ["Ga", 0.9514, 0.0084, 0.6959], ["O", 0.1348, 0.1802, 0.913], ["O", 0.686, 0.3339, 0.6575], ["O", 0.6444, 0.9817, 0.9122], ["O", 0.5639, 0.096, 0.7799], ["O", 0.1527, 0.3412, 0.6597], ["Lu", 0.994, 0.7812, 0.927], ["Ga", 0.2971, 0.7572, 0.8088], ["Ga", 0.6139, 0.4245, 0.8067], ["O", 0.6817, 0.8402, 0.8547], ["O", 0.0095, 0.7566, 0.7724], ["O", 0.5182, 0.5023, 0.8271], ["Ga", 0.1661, 0.5144, 0.9465], ["O", 0.881, 0.8196, 0.7119], ["Lu", 0.3107, 0.4861, 0.6916], ["O", 0.9781, 0.5921, 0.9025], ["O", 0.1374, 0.5663, 0.8005], ["O", 0.3791, 0.3591, 0.7193], ["Ga", 0.5648, 0.8831, 0.8756], ["Ga", 0.35, 0.5188, 0.8922], ["O", 0.5417, 0.3483, 0.7678], ["Ga", 0.8666, 0.8685, 0.8601], ["Lu", 0.0021, 0.6954, 0.6883], ["Lu", 0.9848, 0.6557, 0.8186], ["O", 0.8949, 0.2524, 0.9041], ["O", 0.6744, 0.8505, 0.659], ["Ga", 0.1902, 0.8773, 0.7559], ["Ga", 0.2969, 0.9523, 0.8659], ["O", 0.8355, 0.6643, 0.6572], ["O", 0.9433, 0.0714, 0.766], ["Ga", 0.4784, 0.7839, 0.7396], ["Lu", 0.9037, 0.0658, 0.9259], ["O", 0.0881, 0.2796, 0.8062], ["Ga", 0.2584, 0.0544, 0.6962], ["Lu", 0.177, 0.2397, 0.7511], ["O", 0.3267, 0.1629, 0.9623], ["Lu", 0.1422, 0.5374, 0.7507], ["Lu", 0.9274, 0.3341, 0.6922], ["Ga", 0.5169, 0.8255, 0.939], ["O", 0.1754, 0.4949, 0.9066], ["O", 0.1284, 0.0963, 0.7137], ["Lu", 0.4903, 0.2963, 0.876], ["O", 0.8588, 0.6879, 0.8521], ["O", 0.8038, 0.473, 0.8001], ["O", 0.9913, 0.9916, 0.9621], ["O", 0.8342, 0.6635, 0.9648], ["O", 0.3428, 0.1649, 0.6611], ["O", 0.2054, 0.8246, 0.834], ["Ga", 0.3493, 0.8208, 0.6845], ["O", 0.2957, 0.669, 0.716], ["O", 0.1947, 0.8672, 0.7133], ["O", 0.6727, 0.6243, 0.7741], ["O", 0.9211, 0.8989, 0.9005], ["O", 0.4323, 0.128, 0.7175], ["O", 0.5236, 0.9223, 0.7097], ["O", 0.8196, 0.1637, 0.657], ["O", 0.4219, 0.4087, 0.9103], ["O", 0.6855, 0.515, 0.7159], ["O", 0.412, 0.6993, 0.8263], ["O", 0.2553, 0.0653, 0.7692], ["Lu", 0.693, 0.2103, 0.9248], ["O", 0.3461, 0.6742, 0.6587], ["Ga", 0.9538, 0.356, 0.8099], ["Ga", 0.9905, 0.4316, 0.8872], ["O", 0.6686, 0.352, 0.9614], ["O", 0.8575, 0.8764, 0.8107], ["O", 0.4817, 0.9813, 0.9607], ["O", 0.7236, 0.6159, 0.9105], ["O", 0.0014, 0.5146, 0.6596], ["Ga", 0.2877, 0.2872, 0.9386], ["Ga", 0.3347, 0.0067, 0.9371], ["Ga", 0.6605, 0.5187, 0.9452], ["O", 0.174, 0.8548, 0.9623], ["O", 0.2625, 0.3805, 0.8618], ["O", 0.7951, 0.1517, 0.8153], ["O", 0.8261, 0.0695, 0.7086], ["O", 0.1823, 0.3529, 0.9633], ["O", 0.4525, 0.7174, 0.9009], ["Ga", 0.6679, 0.0079, 0.6795], ["O", 0.3349, 0.4765, 0.7688], ["O", 0.7067, 0.3596, 0.8884], ["Lu", 0.6824, 0.68, 0.6868], ["O", 0.003, 0.9875, 0.6582], ["Lu", 0.7926, 0.4505, 0.75], ["Lu", 0.5473, 0.3201, 0.6916], ["Lu", 0.6195, 0.7341, 0.8105], ["O", 0.5293, 0.6549, 0.721], ["O", 0.6593, 0.8298, 0.9628], ["O", 0.7345, 0.265, 0.7214], ["O", 0.493, 0.9859, 0.8535]]}, "structure_after_r2scan": {"lattice_angstrom": [[9.228, 5.328, 0.0], [-9.228, 5.328, 0.0], [0.0, 0.0, 44.12]], "sites_fractional": [["Si", 0.9997, 0.5019, 0.622], ["Si", 0.1715, 0.8318, 0.6209], ["Si", 0.9999, 0.9983, 0.6215], ["Si", 0.1623, 0.3326, 0.6226], ["Si", 0.3355, 0.6663, 0.6208], ["Si", 0.3319, 0.1642, 0.6229], ["Si", 0.4981, 0.4969, 0.6224], ["Si", 0.6674, 0.8364, 0.6207], ["Si", 0.4998, 0.9994, 0.6197], ["Si", 0.6703, 0.3329, 0.6213], ["Si", 0.8333, 0.665, 0.6203], ["Si", 0.8309, 0.1664, 0.6198], ["C", 0.1681, 0.6652, 0.6069], ["C", 0.3333, 0.0004, 0.6071], ["C", 0.1668, 0.1667, 0.6083], ["C", 0.3328, 0.4979, 0.6077], ["C", 0.5006, 0.8331, 0.6063], ["C", 0.4996, 0.3314, 0.6083], ["C", 0.6651, 0.6665, 0.6079], ["C", 0.8345, 0.0004, 0.6068], ["C", 0.6652, 0.1654, 0.606], ["C", 0.8341, 0.5001, 0.6064], ["C", 0.0027, 0.8324, 0.6074], ["C", 0.9981, 0.334, 0.6073], ["Si", 0.1665, 0.666, 0.5642], ["Si", 0.3331, 0.0003, 0.5642], ["Si", 0.167, 0.1669, 0.5649], ["Si", 0.3332, 0.4994, 0.5646], ["Si", 0.5002, 0.8331, 0.5638], ["Si", 0.4995, 0.3328, 0.5648], ["Si", 0.6658, 0.6664, 0.5645], ["Si", 0.8336, 0.0, 0.5641], ["Si", 0.6662, 0.1665, 0.5638], ["Si", 0.8336, 0.4998, 0.5641], ["Si", 0.0009, 0.8331, 0.5644], ["Si", 0.9996, 0.3337, 0.5644], ["C", 0.1667, 0.5, 0.5499], ["C", 0.3333, 0.8333, 0.5499], ["C", 0.1667, 1.0, 0.5499], ["C", 0.3333, 0.3333, 0.5499], ["C", 0.5, 0.6667, 0.5499], ["C", 0.5, 0.1667, 0.5499], ["C", 0.6667, 0.5, 0.5499], ["C", 0.8333, 0.8333, 0.5499], ["C", 0.6667, 1.0, 0.5499], ["C", 0.8333, 0.3333, 0.5499], ["C", 0.0, 0.6667, 0.5499], ["C", 0.0, 0.1667, 0.5499], ["Si", 0.1667, 0.5, 0.507], ["Si", 0.3333, 0.8333, 0.507], ["Si", 0.1667, 1.0, 0.507], ["Si", 0.3333, 0.3333, 0.507], ["Si", 0.5, 0.6667, 0.507], ["Si", 0.5, 0.1667, 0.507], ["Si", 0.6667, 0.5, 0.507], ["Si", 0.8333, 0.8333, 0.507], ["Si", 0.6667, 1.0, 0.507], ["Si", 0.8333, 0.3333, 0.507], ["Si", 0.0, 0.6667, 0.507], ["Si", 0.0, 0.1667, 0.507], ["C", 0.1667, 0.6667, 0.4927], ["C", 0.3333, 0.0, 0.4927], ["C", 0.1667, 0.1667, 0.4927], ["C", 0.3333, 0.5, 0.4927], ["C", 0.5, 0.8333, 0.4927], ["C", 0.5, 0.3333, 0.4927], ["C", 0.6667, 0.6667, 0.4927], ["C", 0.8333, 0.0, 0.4927], ["C", 0.6667, 0.1667, 0.4927], ["C", 0.8333, 0.5, 0.4927], ["C", 0.0, 0.8333, 0.4927], ["C", 0.0, 0.3333, 0.4927], ["Si", 0.1667, 0.6667, 0.4499], ["Si", 0.3333, 0.0, 0.4499], ["Si", 0.1667, 0.1667, 0.4499], ["Si", 0.3333, 0.5, 0.4499], ["Si", 0.5, 0.8333, 0.4499], ["Si", 0.5, 0.3333, 0.4499], ["Si", 0.6667, 0.6667, 0.4499], ["Si", 0.8333, 0.0, 0.4499], ["Si", 0.6667, 0.1667, 0.4499], ["Si", 0.8333, 0.5, 0.4499], ["Si", 0.0, 0.8333, 0.4499], ["Si", 0.0, 0.3333, 0.4499], ["C", 1.0, 0.5, 0.4358], ["C", 0.1667, 0.8333, 0.4358], ["C", 0.0, 0.0, 0.4358], ["C", 0.1667, 0.3333, 0.4358], ["C", 0.3333, 0.6667, 0.4358], ["C", 0.3333, 0.1667, 0.4358], ["C", 0.5, 0.5, 0.4358], ["C", 0.6667, 0.8333, 0.4358], ["C", 0.5, 1.0, 0.4358], ["C", 0.6667, 0.3333, 0.4358], ["C", 0.8333, 0.6667, 0.4358], ["C", 0.8333, 0.1667, 0.4358], ["Si", 1.0, 0.5, 0.3929], ["Si", 0.1667, 0.8333, 0.3929], ["Si", 0.0, 0.0, 0.3929], ["Si", 0.1667, 0.3333, 0.3929], ["Si", 0.3333, 0.6667, 0.3929], ["Si", 0.3333, 0.1667, 0.3929], ["Si", 0.5, 0.5, 0.3929], ["Si", 0.6667, 0.8333, 0.3929], ["Si", 0.5, 1.0, 0.3929], ["Si", 0.6667, 0.3333, 0.3929], ["Si", 0.8333, 0.6667, 0.3929], ["Si", 0.8333, 0.1667, 0.3929], ["C", 0.1667, 0.6667, 0.3786], ["C", 0.3333, 0.0, 0.3786], ["C", 0.1667, 0.1667, 0.3786], ["C", 0.3333, 0.5, 0.3786], ["C", 0.5, 0.8333, 0.3786], ["C", 0.5, 0.3333, 0.3786], ["C", 0.6667, 0.6667, 0.3786], ["C", 0.8333, 0.0, 0.3786], ["C", 0.6667, 0.1667, 0.3786], ["C", 0.8333, 0.5, 0.3786], ["C", 0.0, 0.8333, 0.3786], ["C", 0.0, 0.3333, 0.3786], ["H", 0.1667, 0.6667, 0.3543], ["H", 0.3333, 0.0, 0.3543], ["H", 0.1667, 0.1667, 0.3543], ["H", 0.3333, 0.5, 0.3543], ["H", 0.5, 0.8333, 0.3543], ["H", 0.5, 0.3333, 0.3543], ["H", 0.6667, 0.6667, 0.3543], ["H", 0.8333, 0.0, 0.3543], ["H", 0.6667, 0.1667, 0.3543], ["H", 0.8333, 0.5, 0.3543], ["H", 0.0, 0.8333, 0.3543], ["H", 0.0, 0.3333, 0.3543], ["Si", 0.9987, 0.5003, 0.0007], ["Si", 0.1686, 0.8367, 0.9997], ["Si", 0.9966, 0.9966, 0.9986], ["Si", 0.1658, 0.3343, 0.0013], ["Si", 0.3347, 0.6687, 0.0007], ["Si", 0.3316, 0.1669, 0.0004], ["Si", 0.4994, 0.5004, 0.0011], ["Si", 0.6668, 0.8328, 0.9993], ["Si", 0.4978, 0.998, 0.9993], ["Si", 0.6665, 0.3352, 0.9994], ["Si", 0.8338, 0.6669, 1.0], ["Si", 0.8308, 0.1637, 0.9989], ["C", 0.1675, 0.6686, 0.014], ["C", 0.3345, 0.0019, 0.014], ["C", 0.1647, 0.1661, 0.0136], ["C", 0.3328, 0.5013, 0.0146], ["C", 0.5005, 0.8341, 0.0139], ["C", 0.4989, 0.3325, 0.0142], ["C", 0.6674, 0.6674, 0.0142], ["C", 0.8325, 0.9989, 0.0138], ["C", 0.6646, 0.1665, 0.0128], ["C", 0.8325, 0.4999, 0.0142], ["C", 0.0004, 0.8328, 0.0138], ["C", 0.998, 0.332, 0.014], ["Si", 0.1668, 0.6672, 0.057], ["Si", 0.3339, 0.0005, 0.057], ["Si", 0.1659, 0.1663, 0.0569], ["Si", 0.3333, 0.5004, 0.0574], ["Si", 0.5002, 0.8336, 0.057], ["Si", 0.4999, 0.3328, 0.057], ["Si", 0.6672, 0.6672, 0.057], ["Si", 0.8332, 0.9996, 0.0566], ["Si", 0.666, 0.1665, 0.0565], ["Si", 0.833, 0.4999, 0.057], ["Si", 0.9997, 0.833, 0.0567], ["Si", 0.9993, 0.3326, 0.0569], ["C", 0.1667, 0.5, 0.0712], ["C", 0.3333, 0.8333, 0.0712], ["C", 0.1667, 1.0, 0.0712], ["C", 0.3333, 0.3333, 0.0712], ["C", 0.5, 0.6667, 0.0712], ["C", 0.5, 0.1667, 0.0712], ["C", 0.6667, 0.5, 0.0712], ["C", 0.8333, 0.8333, 0.0712], ["C", 0.6667, 1.0, 0.0712], ["C", 0.8333, 0.3333, 0.0712], ["C", 0.0, 0.6667, 0.0712], ["C", 0.0, 0.1667, 0.0712], ["Si", 0.1667, 0.5, 0.1141], ["Si", 0.3333, 0.8333, 0.1141], ["Si", 0.1667, 1.0, 0.1141], ["Si", 0.3333, 0.3333, 0.1141], ["Si", 0.5, 0.6667, 0.1141], ["Si", 0.5, 0.1667, 0.1141], ["Si", 0.6667, 0.5, 0.1141], ["Si", 0.8333, 0.8333, 0.1141], ["Si", 0.6667, 1.0, 0.1141], ["Si", 0.8333, 0.3333, 0.1141], ["Si", 0.0, 0.6667, 0.1141], ["Si", 0.0, 0.1667, 0.1141], ["C", 0.1667, 0.6667, 0.1284], ["C", 0.3333, 0.0, 0.1284], ["C", 0.1667, 0.1667, 0.1284], ["C", 0.3333, 0.5, 0.1284], ["C", 0.5, 0.8333, 0.1284], ["C", 0.5, 0.3333, 0.1284], ["C", 0.6667, 0.6667, 0.1284], ["C", 0.8333, 0.0, 0.1284], ["C", 0.6667, 0.1667, 0.1284], ["C", 0.8333, 0.5, 0.1284], ["C", 0.0, 0.8333, 0.1284], ["C", 0.0, 0.3333, 0.1284], ["Si", 0.1667, 0.6667, 0.1712], ["Si", 0.3333, 0.0, 0.1712], ["Si", 0.1667, 0.1667, 0.1712], ["Si", 0.3333, 0.5, 0.1712], ["Si", 0.5, 0.8333, 0.1712], ["Si", 0.5, 0.3333, 0.1712], ["Si", 0.6667, 0.6667, 0.1712], ["Si", 0.8333, 0.0, 0.1712], ["Si", 0.6667, 0.1667, 0.1712], ["Si", 0.8333, 0.5, 0.1712], ["Si", 0.0, 0.8333, 0.1712], ["Si", 0.0, 0.3333, 0.1712], ["C", 1.0, 0.5, 0.1854], ["C", 0.1667, 0.8333, 0.1854], ["C", 0.0, 0.0, 0.1854], ["C", 0.1667, 0.3333, 0.1854], ["C", 0.3333, 0.6667, 0.1854], ["C", 0.3333, 0.1667, 0.1854], ["C", 0.5, 0.5, 0.1854], ["C", 0.6667, 0.8333, 0.1854], ["C", 0.5, 1.0, 0.1854], ["C", 0.6667, 0.3333, 0.1854], ["C", 0.8333, 0.6667, 0.1854], ["C", 0.8333, 0.1667, 0.1854], ["Si", 1.0, 0.5, 0.2283], ["Si", 0.1667, 0.8333, 0.2283], ["Si", 0.0, 0.0, 0.2283], ["Si", 0.1667, 0.3333, 0.2283], ["Si", 0.3333, 0.6667, 0.2283], ["Si", 0.3333, 0.1667, 0.2283], ["Si", 0.5, 0.5, 0.2283], ["Si", 0.6667, 0.8333, 0.2283], ["Si", 0.5, 1.0, 0.2283], ["Si", 0.6667, 0.3333, 0.2283], ["Si", 0.8333, 0.6667, 0.2283], ["Si", 0.8333, 0.1667, 0.2283], ["C", 0.1667, 0.6667, 0.2426], ["C", 0.3333, 0.0, 0.2426], ["C", 0.1667, 0.1667, 0.2426], ["C", 0.3333, 0.5, 0.2426], ["C", 0.5, 0.8333, 0.2426], ["C", 0.5, 0.3333, 0.2426], ["C", 0.6667, 0.6667, 0.2426], ["C", 0.8333, 0.0, 0.2426], ["C", 0.6667, 0.1667, 0.2426], ["C", 0.8333, 0.5, 0.2426], ["C", 0.0, 0.8333, 0.2426], ["C", 0.0, 0.3333, 0.2426], ["H", 0.1667, 0.6667, 0.2668], ["H", 0.3333, 0.0, 0.2668], ["H", 0.1667, 0.1667, 0.2668], ["H", 0.3333, 0.5, 0.2668], ["H", 0.5, 0.8333, 0.2668], ["H", 0.5, 0.3333, 0.2668], ["H", 0.6667, 0.6667, 0.2668], ["H", 0.8333, 0.0, 0.2668], ["H", 0.6667, 0.1667, 0.2668], ["H", 0.8333, 0.5, 0.2668], ["H", 0.0, 0.8333, 0.2668], ["H", 0.0, 0.3333, 0.2668], ["Lu", 0.2892, 0.4726, 0.8163], ["O", 0.498, 0.9894, 0.6572], ["O", 0.2315, 0.9008, 0.9046], ["Ga", 0.5061, 0.5039, 0.7465], ["O", 0.9709, 0.4563, 0.8464], ["Lu", 0.8579, 0.832, 0.7608], ["O", 0.9141, 0.3489, 0.7697], ["O", 0.57, 0.2726, 0.8345], ["Ga", 0.1592, 0.184, 0.8713], ["O", 0.9931, 0.0594, 0.851], ["O", 0.4985, 0.4958, 0.9643], ["O", 0.3002, 0.1364, 0.8628], ["Ga", 0.6087, 0.1309, 0.8226], ["O", 0.8209, 0.1549, 0.9623], ["Ga", 0.4445, 0.155, 0.7595], ["O", 0.0056, 0.5037, 0.9638], ["Ga", 0.9365, 0.0786, 0.8108], ["O", 0.3132, 0.8091, 0.7676], ["Ga", 0.8098, 0.5579, 0.884], ["O", 0.9703, 0.5407, 0.7215], ["Lu", 0.7536, 0.1132, 0.7552], ["O", 0.1019, 0.3628, 0.7212], ["O", 0.4821, 0.155, 0.9133], ["O", 0.4973, 0.4947, 0.6604], ["O", 0.1884, 0.8281, 0.6588], ["O", 0.336, 0.669, 0.9621], ["O", 0.6194, 0.8687, 0.7678], ["Ga", 0.9448, 0.006, 0.6955], ["O", 0.1141, 0.1483, 0.912], ["O", 0.6821, 0.3316, 0.6577], ["O", 0.636, 0.9721, 0.912], ["O", 0.565, 0.1087, 0.7811], ["O", 0.1522, 0.3399, 0.6591], ["Lu", 0.0128, 0.7935, 0.9277], ["Ga", 0.2958, 0.7652, 0.8089], ["Ga", 0.6046, 0.4232, 0.8078], ["O", 0.679, 0.8426, 0.854], ["O", 0.009, 0.7555, 0.7723], ["O", 0.5104, 0.5085, 0.825], ["Ga", 0.1602, 0.511, 0.9463], ["O", 0.8762, 0.8175, 0.7115], ["Lu", 0.3017, 0.4851, 0.6914], ["O", 0.9758, 0.6011, 0.9041], ["O", 0.1378, 0.5728, 0.8007], ["O", 0.3712, 0.3593, 0.7189], ["Ga", 0.5548, 0.8749, 0.8749], ["Ga", 0.33, 0.5102, 0.8923], ["O", 0.5307, 0.3505, 0.7686], ["Ga", 0.8595, 0.8615, 0.86], ["Lu", 0.9979, 0.6942, 0.6882], ["Lu", 0.9824, 0.6537, 0.8186], ["O", 0.8946, 0.2363, 0.9043], ["O", 0.6707, 0.8485, 0.6587], ["Ga", 0.1881, 0.8806, 0.7558], ["Ga", 0.3003, 0.964, 0.8652], ["O", 0.8308, 0.6636, 0.6572], ["O", 0.9388, 0.0697, 0.7664], ["Ga", 0.4685, 0.7846, 0.7392], ["Lu", 0.886, 0.0436, 0.9261], ["O", 0.0849, 0.2775, 0.8062], ["Ga", 0.252, 0.0557, 0.6966], ["Lu", 0.1713, 0.2412, 0.7511], ["O", 0.3216, 0.1595, 0.9622], ["Lu", 0.1326, 0.5375, 0.7508], ["Lu", 0.9173, 0.3327, 0.6923], ["Ga", 0.5111, 0.8163, 0.9386], ["O", 0.1583, 0.493, 0.9064], ["O", 0.1214, 0.0985, 0.7134], ["Lu", 0.5099, 0.3099, 0.8805], ["O", 0.8536, 0.6831, 0.8522], ["O", 0.7947, 0.4825, 0.7996], ["O", 0.9916, 0.9869, 0.962], ["O", 0.8295, 0.6603, 0.9623], ["O", 0.3379, 0.1612, 0.6609], ["O", 0.2033, 0.8337, 0.8339], ["Ga", 0.3455, 0.8191, 0.6831], ["O", 0.2829, 0.6694, 0.7152], ["O", 0.1846, 0.8696, 0.7135], ["O", 0.667, 0.6327, 0.7717], ["O", 0.8908, 0.8647, 0.9018], ["O", 0.426, 0.13, 0.718], ["O", 0.5152, 0.9202, 0.7088], ["O", 0.8167, 0.1618, 0.657], ["O", 0.3825, 0.3861, 0.9101], ["O", 0.6745, 0.511, 0.7158], ["O", 0.4099, 0.7072, 0.8266], ["O", 0.2495, 0.0682, 0.769], ["Lu", 0.6981, 0.2028, 0.9264], ["O", 0.345, 0.672, 0.6581], ["Ga", 0.9512, 0.3511, 0.8109], ["Ga", 0.9639, 0.4165, 0.8874], ["O", 0.6686, 0.3477, 0.9617], ["O", 0.8518, 0.8727, 0.8103], ["O", 0.4845, 0.9823, 0.961], ["O", 0.6536, 0.5387, 0.9049], ["O", 0.9984, 0.5129, 0.6594], ["Ga", 0.2579, 0.2633, 0.9382], ["Ga", 0.3433, 0.0116, 0.9378], ["Ga", 0.6559, 0.51, 0.945], ["O", 0.1818, 0.8547, 0.9626], ["O", 0.2422, 0.3802, 0.8608], ["O", 0.7928, 0.1487, 0.8163], ["O", 0.8174, 0.0635, 0.7087], ["O", 0.1745, 0.3481, 0.9631], ["O", 0.443, 0.7096, 0.9005], ["Ga", 0.6626, 0.0055, 0.6794], ["O", 0.3249, 0.4779, 0.768], ["O", 0.739, 0.3574, 0.8881], ["Lu", 0.6751, 0.6778, 0.6869], ["O", 0.9999, 0.9868, 0.6581], ["Lu", 0.7815, 0.4474, 0.7502], ["Lu", 0.5377, 0.3191, 0.6907], ["Lu", 0.6145, 0.7392, 0.8089], ["O", 0.5173, 0.6547, 0.72], ["O", 0.6595, 0.8307, 0.9621], ["O", 0.7287, 0.2608, 0.7222], ["O", 0.4915, 0.989, 0.854]]}, "definitions": "The barrier for holes is the channel's valence edge less the insulator's, and that for electrons is the insulator's conduction edge less the channel's. By our own rule, the glass's valence edge passes over one filled level for every 20 anions, which in oxides usually puts it 0.2 to 0.7 eV under the highest, and with nitrogen can put it further. Its conduction edge passes over up to as many empty levels that are spread over fewer than ten atoms.", "run_times": ["r²SCAN and HSE06 on the channel's crystal (8 atoms): 8 s on 16 vCPUs (Intel Xeon).", "melt, quench and vibrations of the glass with PET-MAD, 6 runs (115 atoms): 1,586 to 1,708 s each on 4 vCPUs (AMD EPYC, Intel Xeon).", "r²SCAN relaxation of the glass in the DFT code, 6 runs (115 atoms): 341 to 1,049 s each on 16 vCPUs (Intel Xeon).", "levels of the glass in the DFT code, once with HSE06 and twice with dielectric-dependent PBE0, 6 runs (115 atoms): 651 to 1,281 s each on 16 vCPUs (Intel Xeon).", "melt and quench of the insulator on the channel with PET-MAD, 10 runs (285 atoms): 728 to 1,676 s each on 16 vCPUs (AMD EPYC, Intel Xeon).", "r²SCAN relaxation of the stack in the DFT code, 10 runs (381 atoms): 230 to 863 s each on 16 vCPUs (Intel Xeon)."]}